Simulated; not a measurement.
{"reaction": "P(iBu)Cl2 → PCl2 + iBu", "what": "Loss of iBu from dichloro(isobutyl)phosphine as a radical, in the gas", "ligands": {"iBu": "isobutyl"}, "about": "Each species is calculated as one uncharged molecule in vacuum, in its lowest form found, whatever its form in a real solid, liquid or vapour. Molecules are chosen to fill series, and some have never been made.", "series": ["Loss of iBu from M(iBu)Cl2 as a radical, in the gas", "Loss of X from PCl2X as a radical, in the gas", "Loss of iBu from P(iBu)Z2 as a radical, in the gas"], "method": {"program": "The DFT code, in Gaussian basis sets, with all electrons and scalar relativity (X2C).", "structures": "Shapes, conformers and spins were searched with the learned potential OrbMol-v2. The lowest few of each spin were then relaxed in PBE0-D3(BJ), which also gave the harmonic vibrations. That used x2c-TZVPPall on C and H, and the energies' basis on other atoms.", "energies": "Single points on those structures, each with a search for lower electronic states, in x2c-TZVPPall (quadruple zeta from K on) with added diffuse functions, and with no counterpoise correction. Open shells are unrestricted, and so is a singlet where that lowers it. Each species has the spin that is lowest in ωB97M-V, which is the main method. ωB97M(2) is a double hybrid.", "CCSD(T)": "On restricted Hartree–Fock orbitals, in x2c-TZVPPall, plus MP2's change on going to x2c-QZVPPall with added diffuse functions. Hf to Hg instead have cc-pwCVTZ-PP and cc-pwCVQZ-PP, with core potentials. The valence is correlated, with any shells just under it, and the rest is frozen. It isn't extrapolated to a complete basis.", "thermal_terms": "An ideal gas at 1 bar, of rigid rotors with PBE0-D3(BJ)'s unscaled harmonic vibrations. The entropy of modes under about 100 cm⁻¹ is damped by Grimme's formula. Only one conformer counts, so entropies and free energies of floppy molecules are rough. All the methods share these terms, and the spin–orbit shift.", "charges_and_bond_orders": "Intrinsic charges and spin populations come from the DFT code's own form of intrinsic atomic orbitals, and bond orders are Wiberg–Mayer indices in similar orbitals.", "spin_orbit_coupling": "Only degenerate radicals' first-order lowering is counted, from their PBE0 orbitals, or for a free atom from the DFT code's built-in PBE atom."}, "check_against_measurements": "On 36 measured main-group bond enthalpies (nearly all to H, halogens or alkyls, and none of them to Ga or In), ωB97M-V is off by a mean of 10 kJ/mol (3.1%), and passes the marks that were set beforehand. Its changes between like molecules are 18% off, and 40 of the 40 clear ones have the right sign. The other methods' mean errors are PBE0-D3(BJ) 4.7% on 39, r²SCAN-D4 5.4% on 39, ωB97M(2) 3.3%, CCSD(T) 3.3% on 38. Cases that the two ωB97M functionals were probably fitted to don't count for those.", "check_of_the_search": "Of 139 random reactions that were searched again, with 2.5 times the effort and other random starts, 0 of 263 species and 2 of 32 saddles came out over 4 kJ/mol lower. The largest fall in a barrier was 41 kJ/mol (13%). The reaction enthalpies moved by a mean of 0.1 kJ/mol (0.04%). That leaves out 1 whose repeat hadn't ended.", "products_less_reactants": {"enthalpy_at_298_K_kJ_per_mol": {"ωB97M-V": 292.3, "PBE0-D3(BJ)": 278.0, "r²SCAN-D4": 258.8, "ωB97M(2)": 296.8, "CCSD(T)": 288.9}, "agreement": "The 5 values agree on its sign. They span 38 kJ/mol, or 13% of ωB97M-V's.", "its_parts_kJ_per_mol": {"ωB97M-V electronic energy": 306.8, "spin–orbit shift": 0.0, "PBE0-D3(BJ) zero-point energy": -17.5, "heating to 298 K": 3.0}, "PBE0-D3(BJ)_entropy_at_298_K_J_per_mol_K": 192, "ωB97M-V_Gibbs_energy_at_1_bar_kJ_per_mol": {"298 K": 235, "500 K": 195, "700 K": 154}, "D3(BJ)_dispersion's_part_of_PBE0's_value_kJ_per_mol": 15.2}, "the_broken_bond_in_PBE0-D3(BJ)": {"ligand": "iBu", "distances_Å": {"P–C": 1.837}, "bond_order": 0.96, "relaxed_force_constant_N_per_m": 270, "ligand's_intrinsic_charge_e": -0.13, "ligand's_Bader_charge_e": -0.4, "electronic_energy_to_part_the_unrelaxed_fragments_kJ_per_mol": 323, "their_relaxation_afterwards_kJ_per_mol": {"the rest": -1, "the ligand": -30}}, "ceilings_on_the_rate": {"method": "A rough ceiling, as no path was searched: the equilibrium constant, times the rate at which the two products would rejoin if every collision of hard spheres 5 Å across did so, and at most kT/h. A barrier to rejoining, a change of spin or the need to line up makes the real rate lower, perhaps by powers of ten. It's the forward rate alone, in the high-pressure limit, so a small molecule at a reactor's pressure can be far slower, and a surface far faster. The rates aren't checked against measurements, and an error of 10 kJ/mol changes one 8-fold at 300 °C. The methods share their entropies, whose error can be tenfold too, and isn't in the spread.", "200 °C": {"log10_of_the_rate_per_s": {"ωB97M-V": -12.3, "PBE0-D3(BJ)": -10.7, "r²SCAN-D4": -8.6, "ωB97M(2)": -12.8, "CCSD(T)": -11.9}, "spread_across_methods_in_powers_of_ten": 4.2, "in_ωB97M-V": {"set_by": "the products' parting", "ΔH_kJ_per_mol": 292, "log10_of_the_prefactor_of_exp(−ΔH/RT)_per_s": 19.9}}, "300 °C": {"log10_of_the_rate_per_s": {"ωB97M-V": -6.6, "PBE0-D3(BJ)": -5.3, "r²SCAN-D4": -3.6, "ωB97M(2)": -7.0, "CCSD(T)": -6.3}, "spread_across_methods_in_powers_of_ten": 3.5, "in_ωB97M-V": {"set_by": "the products' parting", "ΔH_kJ_per_mol": 291, "log10_of_the_prefactor_of_exp(−ΔH/RT)_per_s": 19.9}}, "400 °C": {"log10_of_the_rate_per_s": {"ωB97M-V": -2.7, "PBE0-D3(BJ)": -1.5, "r²SCAN-D4": -0.1, "ωB97M(2)": -3.0, "CCSD(T)": -2.4}, "spread_across_methods_in_powers_of_ten": 2.9, "in_ωB97M-V": {"set_by": "the products' parting", "ΔH_kJ_per_mol": 290, "log10_of_the_prefactor_of_exp(−ΔH/RT)_per_s": 19.9}}}, "species": [{"species": "P(iBu)Cl2", "name": "dichloro(isobutyl)phosphine", "formula": "C4H9Cl2P", "spin": "singlet", "starts_relaxed": {"by the learned potential": 32, "by DFT, until clearly higher": 2}, "in_PBE0-D3(BJ)": {"bonds_to_the_centre": [{"ligand": "iBu", "count": 1, "distances_Å": {"P–C": 1.837}, "bond_order": 0.96, "relaxed_force_constant_N_per_m": 270, "ligand's_intrinsic_charge_e": -0.13}, {"ligand": "Cl", "count": 2, "distances_Å": {"P–Cl": 2.061}, "bond_order": 0.91, "relaxed_force_constant_N_per_m": 242, "ligand's_intrinsic_charge_e": -0.27}], "angles_degrees": {"C–P–Cl": [98, 99], "Cl–P–Cl": [101]}, "centre's_charge_e": {"intrinsic": 0.66, "Bader": 1.57}, "dipole_moment_D": 2.53, "highest_filled_level_eV": -7.34, "orbital_gap_eV": 6.42, "zero_point_energy_kJ_per_mol": 331.3, "entropy_at_298_K_J_per_mol_K": 409, "strongest_harmonic_infrared_bands_[cm⁻¹,km/mol]": [[496, 74], [515, 94], [3038, 36], [3113, 45], [3124, 58]], "atoms_Å": "P 0.000 0.000 0.000; C 2.264 -0.581 -2.256; C 2.448 -1.123 -0.845; C 3.924 -1.317 -0.526; C 1.813 -0.211 0.203; H 1.210 -0.473 -2.521; H 2.724 -1.245 -2.989; H 2.733 0.402 -2.355; H 1.957 -2.100 -0.781; H 4.063 -1.740 0.471; H 4.458 -0.364 -0.565; H 4.391 -1.991 -1.247; H 2.008 -0.569 1.216; H 2.226 0.803 0.124; Cl -0.348 1.096 1.711; Cl -0.598 -1.886 0.592"}}, {"species": "PCl2", "name": "phosphorus dichloride", "formula": "Cl2P", "spin": "doublet", "⟨S²⟩_in_ωB97M-V": 0.753, "starts_relaxed": {"by the learned potential": 8, "by DFT, until clearly higher": 3}, "in_PBE0-D3(BJ)": {"bonds_to_the_centre": [{"ligand": "Cl", "count": 2, "distances_Å": {"P–Cl": 2.034}, "bond_order": 1.05, "relaxed_force_constant_N_per_m": 269, "ligand's_intrinsic_charge_e": -0.21}], "angles_degrees": {"Cl–P–Cl": [102]}, "centre's_charge_e": {"intrinsic": 0.42, "Bader": 1.13}, "centre's_intrinsic_spin_population": 0.84, "dipole_moment_D": 0.57, "highest_filled_level_eV": -6.64, "orbital_gap_eV": 3.46, "zero_point_energy_kJ_per_mol": 7.6, "entropy_at_298_K_J_per_mol_K": 287, "strongest_harmonic_infrared_bands_[cm⁻¹,km/mol]": [[207, 1], [524, 145], [534, 38]], "atoms_Å": "P 0.000 0.000 0.000; Cl -0.631 -0.293 1.912; Cl 1.690 -1.129 -0.078"}}, {"species": "iBu", "name": "isobutyl radical", "formula": "C4H9", "smiles": "[CH2]C(C)C", "spin": "doublet", "⟨S²⟩_in_ωB97M-V": 0.753}], "run_times": ["search over shapes, conformers and spins, with the learned potential OrbMol-v2, 3 runs (3 to 16 atoms): 11 to 108 s each on 4 vCPUs (AMD EPYC).", "PBE0-D3(BJ) relaxations and vibrations, in the DFT code (16 atoms): 152 s on 8 vCPUs (AMD EPYC).", "single points in four functionals, with PBE0's charges and bond orders, in the DFT code (16 atoms): 111 s on 8 vCPUs (AMD EPYC).", "PBE0-D3(BJ) relaxations and vibrations, in the DFT code, 2 runs (3 to 13 atoms): 29 to 43 s each on 4 vCPUs (AMD EPYC).", "single points in four functionals, with PBE0's charges and bond orders, in the DFT code, 2 runs (3 to 13 atoms): 11 to 35 s each on 4 vCPUs (AMD EPYC).", "CCSD(T) in a triple-zeta basis, and MP2 in a quadruple-zeta one, in the DFT code (16 atoms): 214 s on 16 vCPUs (AMD EPYC).", "CCSD(T) in a triple-zeta basis, and MP2 in a quadruple-zeta one, in the DFT code (3 atoms): 9 s on 4 vCPUs (AMD EPYC).", "CCSD(T) in a triple-zeta basis, and MP2 in a quadruple-zeta one, in the DFT code (13 atoms): 80 s on 8 vCPUs (AMD EPYC).", "PBE0-D3(BJ) single points of the two unrelaxed fragments, in the DFT code (3 atoms): 7 s on 4 vCPUs (AMD EPYC)."]}